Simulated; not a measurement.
{"formula": "ZnHfN2", "space_group": "I4_1/amd", "property": "dielectric response", "method": {"name": "r²SCAN perturbation theory, at 0 K", "program": "dft", "known_error": "In our tests against measurements, in r²SCAN, electronic permittivities over 5, in transition metals' compounds, were typically 16% too high (12 crystals)."}, "notes": ["In our tests on crystals that have gaps under 1.5 eV and no Pb or Bi, the electronic permittivity was up to 40% off.", "The indices and the reflectance, at normal incidence, hold well below the gap and above the vibrations, and the polarisability is by Clausius and Mossotti's relation. A single permittivity is a mean over directions, and the single index and the reflectance follow from the mean electronic permittivity. The principal indices are listed lowest first, and the birefringence is their spread.", "Tensors have x along a and y in the plane of a and b, and a Born tensor is that of the atom at its site's listed position, with a row for each direction of the field.", "The listed frequencies are harmonic, at Γ and transverse, with each degenerate set given once, and a negative one is imaginary. Stability away from Γ wasn't calculated.", "The values leave out spin–orbit coupling.", "The remaining notes are on the crystal's structure and ground state.", "The gap in r²SCAN is typically 20 to 30% too narrow, by our tests."], "values": {"static_permittivity": null, "electronic_permittivity": 8.55, "ionic_permittivity": null, "refractive_index": 2.92, "principal_refractive_indices": [2.881, 2.945, 2.945], "birefringence": 0.064, "reflectance_below_the_gap": 0.24, "electronic_polarisability_Å3_per_formula_unit": 7.75, "static_permittivity_tensor": null, "electronic_permittivity_tensor": [[8.67, 0, 0], [0, 8.67, 0], [0, 0, 8.3]], "born_charges_e": [{"site": "Zn", "mean": 2.42, "tensor": [[2.46, 0, 0], [0, 2.46, 0], [0, 0, 2.35]]}, {"site": "Hf", "mean": 5.66, "tensor": [[5.86, 0, 0], [0, 5.86, 0], [0, 0, 5.25]]}, {"site": "N", "mean": -4.04, "tensor": [[-5.21, 0, 0], [0, -3.12, 0], [0, 0, -3.8]]}], "infrared_active_frequencies_cm-1": [-87, 150, 242, 266, 528], "permittivity_that_each_adds": null, "other_optical_frequencies_cm-1": [73, 114, 153, 188, 332, 487, 501, 515, 581], "highest_polar_longitudinal_frequency_cm-1": 697}, "structure": {"origin_choice": 2, "cell": {"a": 4.351, "c": 9.585}, "sites": [["Zn", "4a", 0, 0.75, 0.125], ["Hf", "4b", 0, 0.25, 0.375], ["N", "8e", 0, 0.25, 0.1445]], "relaxed_in": "r²SCAN", "starting_structure": "a calculated one from the Alexandria database"}, "ground_state": {"method": "r²SCAN", "program": "dft", "energy_above_hull_meV_per_atom": 64, "magnetic_order": "none"}, "notes_on_the_results": {"notes": ["The static permittivity is too unsure to count as a result. A vibration at Γ is imaginary, at 87i cm⁻¹, so in r²SCAN the crystal would distort, unless zero-point motion or heat holds it. The ions' response holds only at a minimum. Moving the atoms along the vibration at 87i cm⁻¹ would lower the space group to I4_1md. From the electrons and the real vibrations alone, the static permittivity would be 49.1 in the plane of a and b and 39.7 along c, with a mean of 46.0. That leaves out a polar vibration that came out imaginary or at zero, so a real crystal's value may be far higher for a field along that vibration's dipole.", "The lowest optical vibration's kinetic energy is 69% Zn, 21% N and 10% Hf, and the highest one's 100% N.", "The structure's symmetry forbids piezoelectricity.", "The remaining notes are on the crystal's structure and ground state.", "The crystal lies 64 meV per atom above another structure of this formula, one from the Materials Project in space group P3m1."]}, "run_times": {"this_property": ["r²SCAN DFPT Γ-point phonons, permittivity and Born charges with their ground state (8 atoms, 144 k-points, further k-points of its own for the field's response): 22 s on 16 vCPUs (Intel Xeon)."]}}